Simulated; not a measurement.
{"formula": "Co2TaTe6", "space_group": "C2/m", "property": "optical response and colour of a metal", "method": {"name": "r²SCAN+rVV10", "program": "dft", "known_error": "In our tests on 21 metals, its reflectance near 633 nm missed the measured one by 4 percentage points in the median, but by 19 to 28 in copper, TiN and AuAl₂, and in an earlier test by 38 in VN."}, "notes": ["The spectrum is that of independent particles, without local fields or spin–orbit coupling. The free electrons' damping isn't calculated, but taken as 0.1 eV. The transitions between bands are smeared by 0.1 eV, and their lifetimes, which would smooth peaks and dips, are left out.", "A reflectance is a flat surface's at normal incidence, and the colour is that of its mirror reflection in daylight. They and ε are means over polarisations. The film is free-standing and has that mean ε, and the sunlight is AM1.5G. The sphere is far smaller than the wavelength, and a value for a range is a mean over photon energy.", "Local fields would change ε most for light polarised perpendicular to its layers.", "The lowest plasmon is taken as the first energy at which ε₁ rises through zero with an ε₂ under 2, or under 5 if that zero is sharp. The strongest peak of energy loss can lie far higher. Over 8 eV ε₁ often grazes zero, so the plasmon can be many eV wide, and another zero could have counted. Its energy hasn't been tested against measurement."], "values": {"unscreened_plasma_energy_of_free_electrons_eV": 1.58, "least_unscreened_plasma_energy_over_polarisations_eV": 1.0, "polarisation_of_plasmon_and_onset": "in the direction in which the crystal conducts best", "lowest_plasmon_eV": 18.36, "interband_onset_eV": null, "reflectance_percent": {"450 nm": 43, "550 nm": 45, "633 nm": 48, "650 nm": 49}, "permittivity_at_633_nm": {"ε1": 2.1, "ε2": 17}, "interband_ε2": {"0.5 eV": 14, "0.75 eV": 23, "1 eV": 22, "1.25 eV": 20, "1.5 eV": 22, "2 eV": 17, "3 eV": 10, "5 eV": 7.4}, "colour_CIELAB": {"L*": 73, "a*": 1, "b*": 3, "C*": 3}, "sunlight_absorbed_by_an_opaque_piece_percent": 53, "daylight_through_a_10_nm_film_percent": 31, "width_of_hyperbolic_range_eV": 0.0, "absorption_of_a_small_sphere_in_water_um2_per_um3": {"400 to 700 nm": 14, "700 to 1350 nm": 3.8}, "mean_interband_ε2_from_800_to_2500_nm": 21}, "structure": {"cell": {"a": 13.595, "b": 3.676, "c": 10.504, "beta": 120.15}, "sites": [["Co", "4i", 0.3445, 0, 0.6831], ["Ta", "2a", 0, 0, 0], ["Te", "4i", 0.0083, 0, 0.2676], ["Te", "4i", 0.3055, 0, 0.4183], ["Te", "4i", 0.3249, 0, 0.9128]], "relaxed_in": "r²SCAN+rVV10", "starting_structure": "a calculated one from the Open Quantum Materials Database"}, "ground_state": {"method": "r²SCAN+rVV10", "program": "dft", "energy_above_hull_meV_per_atom": 44, "magnetic_order": "none"}, "notes_on_the_results": {"notes": ["The free electrons' plasma energy is 1.58 eV (2.2 along b, 1.4 at 6° from a and 1.0 nearly perpendicular to the ab plane). The plasmon is given for light polarised in the direction in which the crystal conducts best. That polarisation's ε₁ first rises through zero at 0.31 eV, but with an ε₂ of 25 that is too damped to count as a plasmon. The lowest zero that is sharp, or has little loss, is the plasmon at 18.36 eV.", "Up to 8 eV, the mean ε₂ of the transitions between bands has local peaks of 24 at 0.9 eV and 24 at 1.6 eV. For light polarised in the direction in which the crystal conducts best, the ε₂ of the transitions between bands is already over 1 at 0.3 eV, the lowest energy that is looked at, so no onset is given. A clear window, in which it stays under 1 just above the plasmon, is looked for only where the plasmon lies under 5 eV.", "At 633 nm, by axis, ε is −2.5 + 27i at 44° from c, 0.26 + 18i along b and 8.5 + 7.7i at 14° from a. Depending on the polarisation, the reflectance runs from 32 to 60%, a contrast of 27 points by the unrounded values.", "The absorption of a small sphere of it in water has no strong, clear peak between 0.5 and 5 eV, but rises to 62 μm² per μm³ by 5 eV. The sphere's plasmon needs ε₁ near −3.5 and a small ε₂.", "From 2.70 eV to 7.37 eV, ε₁ is negative for one polarisation and positive for another, and that is the widest of several such stretches. But to count as hyperbolic it has to be larger in size than ε₂ in both, and no such range is 0.05 eV wide. Within that stretch it comes nearest at 6.12 eV, where ε is −1.4 + 5.2i at 43° from c and 1.9 + 7.1i at 13° from a."]}, "run_times": {"this_property": ["r²SCAN+rVV10 single point with independent-particle optics (9 atoms, 288 k-points, 150 bands, k·p interpolation between the k-points): 60 s on 16 vCPUs (AMD EPYC)."]}}